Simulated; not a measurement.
{"formula": "Sn2TaNbSe4", "space_group": "P-6m2", "property": "relaxed structure and formation energy", "method": {"name": "r²SCAN", "program": "dft", "known_error": "On compounds other than oxides and halides in our tests, it missed measured formation enthalpies by 0.06 eV per atom and volumes by 1.6% on average. Its competing phases and elements may have used one too. Put on one zero, their energies agreed within 0.13 meV per atom in nine of ten, but about one magnetic run in fifty ended in another state."}, "notes": ["A learned potential took the relaxation's first steps, and DFT finished it. No distortion of lower symmetry was looked for, except any that an order of spins or orbitals brings, so the crystal may be unstable against one.", "The values with spin–orbit coupling rest on a further run, with no atom moved. All the others leave it out.", "The hull is built from a list of measured and predicted phases of these elements, in the same method. Most of those were relaxed by a learned potential and then loosely by DFT, which in a few left the potential's cell as it was.", "In our tests the cohesive energies of 22 transition metals missed by 0.4 eV per atom on average, and a compound carries its elements' errors in proportion.", "The states at the Fermi level are averaged over about 0.1 eV.", "A label such as Se1 counts that element's sites, in the structure's order.", "Our list of phases has no other structure of this formula, so none was compared."], "values": {"formation_energy_eV_per_atom": -0.719, "energy_above_hull_meV_per_atom": 26, "cohesive_energy_eV_per_atom": 4.6, "band_gap_eV": 0.0, "states_at_fermi_level_per_eV_per_atom": 0.3, "unenhanced_sommerfeld_coefficient_mJ_per_K2_per_mol_of_atoms": 0.72, "density_g_per_cm3": 7.25, "volume_Å3_per_atom": 23.68, "magnetic_order": "none", "formation_energy_with_spin_orbit_eV_per_atom": -0.716, "band_gap_with_spin_orbit_eV": 0.0, "states_at_fermi_level_with_spin_orbit_per_eV_per_atom": 0.31, "dimensions_of_bonding": 3, "is_polar": false, "nearest_neighbours_Å": {"Nb–Se": 2.59, "Ta–Se": 2.59, "Sn–Se": 2.91}, "neighbours": {"Sn": "2 Se at 2.91 and 2.97 Å (180° apart) and 6 Sn at 3.45 Å", "Ta": "6 Se at 2.59 Å and 6 Ta at 3.45 Å [TaSe₆ trigonal prism]", "Nb": "6 Se at 2.59 Å and 6 Nb at 3.45 Å [NbSe₆ trigonal prism]", "Se1": "3 Ta at 2.59 Å and 1 Sn at 2.97 Å", "Se2": "3 Nb at 2.59 Å and 1 Sn at 2.91 Å"}, "lowest_mixture_of_other_formulas": [{"formula": "SnNb3Se6", "space_group": "P6_3/mcm", "share_of_atoms": 0.417, "formation_energy_eV_per_atom": -0.935, "structure_is_by_analogy": true}, {"formula": "SnTa4Se8", "space_group": "P6_3/mmc", "share_of_atoms": 0.406, "formation_energy_eV_per_atom": -0.874, "structure_is_by_analogy": true}, {"formula": "Sn", "share_of_atoms": 0.177}], "energy_above_that_mixture_meV_per_atom": 26}, "structure": {"cell": {"a": 3.448, "c": 18.4}, "sites": [["Sn", "2g", 0, 0, 0.2515], ["Ta", "1c", "1/3", "2/3", 0], ["Nb", "1f", "2/3", "1/3", 0.5], ["Se", "2g", 0, 0, 0.0899], ["Se", "2g", 0, 0, 0.4098]], "relaxed_in": "r²SCAN", "before_relaxation": {"source": "a calculated one from the Open Quantum Materials Database", "space_group": "P-6m2", "cell": {"a": 3.45, "c": 18.551}, "sites": [["Sn", "2g", 0, 0, 0.2509], ["Ta", "1c", "1/3", "2/3", 0], ["Nb", "1f", "2/3", "1/3", 0.5], ["Se", "2g", 0, 0, 0.0902], ["Se", "2g", 0, 0, 0.4094]]}}, "notes_on_the_results": {"notes": ["Through its 6 Se, Ta shares edges with 6 Ta. Through its 6 Se, Nb shares edges with 6 Nb. That count leaves out Sn.", "The formation energy is relative to grey Sn, bcc Ta, bcc Nb and trigonal Se.", "No lower state came from starting with parallel or opposed spins."]}, "run_times": {"relaxation_and_ground_state": ["The learned potential PET-MAD, first guess at the structure, which DFT may not use (8 atoms): 8 s on 4 vCPUs (AMD EPYC).", "r²SCAN single point, 7 runs: from 8 s (8 atoms, 200 k-points, light settings) to 36 s (16 atoms, 100 k-points, spin-polarised, light settings) on 4 vCPUs (AMD EPYC), summing to 2.3 min.", "r²SCAN single point, 2 runs (16 atoms, 100 k-points, spin-polarised, light settings): 26 to 35 s each on 16 vCPUs (AMD EPYC).", "r²SCAN relaxation (8 atoms, 242 k-points, 5 steps): 29 s on 4 vCPUs (AMD EPYC).", "r²SCAN relaxation (8 atoms, 588 k-points, 4 steps): 12 s on 16 vCPUs (AMD EPYC).", "r²SCAN single point with band energies (8 atoms, 432 k-points, bands at 135 k-points): 16 s on 16 vCPUs (AMD EPYC).", "r²SCAN single point with density of states (8 atoms, 162 k-points, 1,296-point k-mesh for the density of states): 30 s on 4 vCPUs (AMD EPYC).", "r²SCAN+SOC single point with density of states (8 atoms, 162 k-points, 1,296-point k-mesh for the density of states): 37 s on 16 vCPUs (AMD EPYC).", "Together these used 47 vCPU-minutes."]}}